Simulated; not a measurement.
{"film": "amorphous Ga₂O₃", "defect": "one H in an oxygen vacancy", "method": "Plane-wave PAW DFT in VASP 6.6.1, with the potentials In_d, Ga_d_GW, Zn, O and H, at 450 eV, in a periodic amorphous cell of about 72 metal atoms, made self-consistent at the one k-point (¼, ¼, ¼). Each run begins with a rough one in PBEsol, which in a charged cell gives a BRMIX warning, as it starts from neutral atoms. Every run is a single point at a structure that r²SCAN relaxed in our DFT code, in a cell that a learned potential had quenched. A defect's structure is a minimum from a search about one site. It needn't be the lowest there, nor its charge the stable one. The cell has one defect for about 100 O, and a uniform background cancels any charge. Its O are matched to the perfect film's by the least movement, which also names any vacant site, and a distance from the defect is from the nearest of that site and its H. r²SCAN and LAK are meta-GGAs, and HSE06 is a screened hybrid. A shift is a core electron's binding energy, as XPS sees it, less its element's mean in the perfect cell. An initial-state shift has no hole, and is that of the depth of r²SCAN's 1s level, for the metals too. A shift with the hole comes from the cost in total energy of taking an electron from one atom's O 1s, In 3d, Ga 2p or Zn 2p shell and out of the cell, while the valence electrons relax, without spin, and the atoms and the other core electrons are held. That cost less the 1s level's depth is set against its mean over eight O, or two atoms of that metal, drawn at random from the perfect cell, and the difference is added to the initial-state shift. A defect's cell is aligned with the perfect one on the levels of the half of the atoms that lie furthest from the defect. The atoms described are any hydroxyl's O, the nearest metal to any H on metal and, where electrons are trapped, the nearby metal or pair of metals whose spheres gain most s electrons in r²SCAN. Beside an H, those must also match the metals that hold the electrons in our DFT code. If that leaves no O or no metal, the most changed one is added, which is that within 4 Å whose 1s level the defect moves most, up or down. In, Ga and Zn count as bonded to O within 2.65, 2.35 and 2.5 Å, and to H within 2.45, 2.2 and 2.25, and H to O within 1.3.", "film's_making": "The film is modelled by 8 cubic, periodic and stoichiometric cells of 180 atoms, with no surface and no hydrogen of their own. A learned potential cooled each from a melt, at 10 K/ps from 1,900 to 700 K, at no pressure. r²SCAN relaxed the cells to zero pressure, though a cube keeps a shear stress of about 1 GPa, and aged them: it put a vacancy (neutral, and +2) or a proton at each O, or a hydride beside each metal atom, relaxed, undid that and relaxed again, and kept any form that was over 0.04 eV lower with no O–O or metal–metal bond. A wider search can still find lower ones. A sputtered or ALD film isn't made so, and its structure may differ.", "known_errors": "An initial-state shift can have the wrong sign beside a defect: in our first 450 or so defects, r²SCAN's hole added 0.4 to 1.0 eV at a hydroxyl, and took 0.3 to 1.0 eV from a metal with trapped electrons, 0.2 ± 0.1 from a hydride's metal and 0.1 ± 0.2 from an O beside a vacancy. Beside a charged defect that was alone, with no free carriers, the shifts would be roughly 0.2 eV higher for each positive charge and lower for each negative one, which can be 100% of them, and that isn't added. The few drawn atoms leave the zero of the shifts with a hole unsure by about 0.04 eV, or 8% of a shift of 0.5 eV. In five defects' cells, a cutoff of 600 eV or four k-points moved r²SCAN's shifts by at most 0.01 eV, or 2% of their mean size. Between gases, such shifts were within about 5% of those of PySCF with all electrons, though each metal had only two or three gases. No larger cell was tried, and no second code has repeated a film.", "lab_check": "Against hydroxyls' measured O 1s shifts in eight crystalline hydroxides and oxyhydroxides, r²SCAN's were 14% (0.16 eV) off on average, mostly too small, which passes our bar of 25%. LAK's and HSE06's were 12% off. In amorphous InGaZnO₄, ZnGa₂O₄ and ZnAl₂O₄, seven separations of O 1s from a metal's line, less the same in that metal's own oxide, were 92% (0.23 eV) off in r²SCAN, which misses that bar, though the sources themselves scatter by 0.1 to 0.3 eV. The shifts of metal–metal bonds in GaSe and InSe had the right sign and were 33% too small, but are too few for a test. No shift at a vacancy or a hydride was checked.", "series": "XPS shifts: single H atoms in oxygen vacancies in amorphous Ga₂O₃", "cell": {"name": "cell 3, site 144", "atoms_with_no_defect": "Ga72 O108", "side_Å": 12.74, "film's_density_g/cm³": 5.26}, "charge": "+1", "hydrogen_is": "H on metal", "metals_about_the_vacant_site_in_the_perfect_film": "Ga3", "atoms_within_4_Å_of_the_defect_or_described_below,_by_their_numbers_in_this_cell,_xyz_in_Å": "the vacant site: 0.42 -0.46 -0.12; H 179: 0.00 0.00 0.00; Ga 58: -0.43 -0.02 1.50; O 127: 1.85 -1.79 -0.98; Ga 18: 1.17 -0.48 -2.15; Ga 41: 1.98 -1.86 0.90; O 153: 0.64 -1.34 2.36; O 126: -0.44 0.33 -2.74; O 150: 2.80 -0.30 1.52; O 113: -0.39 2.73 0.90; O 97: -2.24 -0.01 1.86; O 159: -2.68 -0.86 -0.77; O 87: 0.45 1.14 2.70; Ga 25: -2.15 0.28 -2.02; O 123: 2.72 0.54 -1.97; O 72: -2.38 1.82 -0.92; O 89: -1.09 -3.28 -0.72; Ga 20: -0.55 3.23 -0.88; O 103: 1.19 -3.55 1.07; Ga 10: -3.18 1.02 0.62; O 155: 2.64 2.13 0.66; O 149: 1.10 2.85 -1.74; Ga 67: 2.73 2.21 -1.11; O 88: 1.30 -1.82 -3.41; Ga 60: 1.35 2.85 1.94; Ga 16: 2.06 0.12 3.23; Ga 62: -2.84 -2.63 -0.43; Ga 29: 2.15 -3.17 -2.37", "atoms": [{"line": "O 1s of atom 123", "is": "the most changed O within 4 Å", "neighbours_(and_how_many_O_each_metal_has)": "Ga at 1.87 Å (4 O), Ga at 1.88 Å (4 O), Ga at 1.92 Å (4 O)", "from_the_defect_Å": 3.11, "in_the_perfect_film": "Ga at 1.85 Å (4 O), Ga at 1.88 Å (5 O), Ga at 1.98 Å (5 O)", "moved_from_there_Å": 0.1, "initial-state_shift_in_r²SCAN_eV": 0.82, "of_which_the_change_from_the_perfect_film_eV": 0.63, "shift_with_the_hole_eV": {"r²SCAN": 0.76, "LAK": 0.78, "HSE06": 0.79}}, {"line": "Ga 2p of atom 58", "is": "the nearest metal to an H on metal", "neighbours": "O at 1.84, 1.89 and 1.90 Å; H at 1.56 Å; nearest metal Ga at 3.03 Å", "from_the_defect_Å": 1.56, "in_the_perfect_film": "O at 1.86, 1.86, 1.91, 2.05 and 2.09 Å; nearest metal Ga at 2.94 Å", "moved_from_there_Å": 0.35, "initial-state_shift_in_r²SCAN_eV": 0.43, "of_which_the_change_from_the_perfect_film_eV": 0.08, "shift_with_the_hole_eV": {"r²SCAN": 0.28, "LAK": 0.29, "HSE06": 0.25}}], "other_atoms_within_4_Å": {"columns": "the atom (and its neighbours), its distance from the defect in Å, its initial-state shift in r²SCAN, and the change in that from the perfect film, in eV", "rows": ["O 127 (Ga3, was Ga4) 2.13 0.34 0.15", "Ga 18 (4 O, was 5 O) 2.17 0.92 0.39", "Ga 41 (5 O) 2.33 0.20 0.21", "O 153 (Ga4) 2.64 0.33 0.35", "O 126 (Ga3) 2.80 1.27 0.37", "O 150 (Ga3) 2.89 -0.57 0.02", "O 113 (Ga3) 2.90 -0.05 -0.33", "O 97 (Ga3) 2.91 0.36 0.11", "O 159 (Ga2) 2.92 -0.40 0.13", "O 87 (Ga4) 2.96 0.36 0.06", "Ga 25 (4 O) 2.96 0.05 0.12", "O 72 (Ga4) 3.14 0.62 -0.04", "O 89 (Ga3) 3.26 0.08 -0.13", "Ga 20 (5 O) 3.39 0.22 -0.08", "O 103 (Ga3) 3.40 -0.49 -0.27", "Ga 10 (4 O) 3.40 0.22 -0.02", "O 155 (Ga3) 3.45 -0.50 0.03", "O 149 (Ga3) 3.51 0.69 0.13", "Ga 67 (4 O) 3.66 0.04 0.15", "O 88 (Ga3) 3.67 0.36 -0.24", "Ga 60 (6 O, was 5 O) 3.71 -0.22 -0.10", "Ga 16 (6 O, was 5 O) 3.77 -0.17 0.03", "Ga 62 (4 O) 3.89 -0.04 0.06", "Ga 29 (5 O) 3.92 -0.06 -0.16"]}, "initial-state_shifts_in_r²SCAN_of_the_cell's_107_O": {"mean_change_from_the_perfect_film_of_the_15_within_4_Å_eV": 0.06, "greatest_eV": {"here": 1.27, "at_the_same_sites_in_the_perfect_film": 0.9}, "number_over_+0.8_eV": {"here": 2, "at_the_same_sites_in_the_perfect_film": 1}}, "rough_addition_to_the_shifts_beside_the_defect_if_it_were_alone,_with_no_background_or_free_carriers,_as_a_point_charge_in_the_film's_calculated_static_permittivity_eV": 0.24, "mean_seconds_for_one_hole_on_16_vCPUs,_with_the_last_two_starting_from_r²SCAN's_orbitals": {"the start in PBEsol": 202, "r²SCAN": 291, "LAK": 292, "HSE06": 2384}, "run_times": ["r²SCAN ground state, with core levels and field gradients, in VASP, 2 runs (180 atoms): 329 to 475 s each on 16 vCPUs (AMD EPYC, Intel Xeon).", "single points with a core hole in r²SCAN, then LAK, then HSE06, in VASP, 2 runs (180 atoms): 2,682 to 3,661 s each on 16 vCPUs (AMD EPYC, Intel Xeon).", "LAK ground state, with core levels and field gradients, in VASP (180 atoms): 482 s on 16 vCPUs (Intel Xeon).", "HSE06 ground state, with core levels and field gradients, in VASP (180 atoms): 3,362 s on 16 vCPUs (AMD EPYC)."]}